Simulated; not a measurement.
{"formula": "AgPO3", "space_group": "P2_1/c", "property": "point defect", "of": {"defect": "interstitial O"}, "method": {"name": "HSE06 supercell at one k-point, with the atoms held where r²SCAN left them after a search in PBEsol, and corrected for its size", "program": "VASP 6.6.1, with our DFT code for the band gap and the permittivities, and pydefect 0.10.1 for the correction", "known_error": "This sort of defect wasn't checked systematically, but donors' levels deeper than 0.1 eV were 0.3 eV from measured ones on average, and anion vacancies' 0.5 eV; it binds localised holes less deeply than our study in r²SCAN, by up to 2 eV in the widest gaps."}, "notes": ["Charges from 0 to −2 were calculated, in a supercell of 80 atoms whose images lie 10.4 Å apart. There, at one mean-value k-point, away from Γ, VASP relaxed nine defect structures with PBEsol, and then, with r²SCAN, the best at each charge that the defect held. A relaxation stops, often at its first step in the second functional, once it is predicted to gain under 4 meV more in the first or 8 meV in the second, and that gain is counted. One that runs out of steps may have up to 50 meV left. The size correction (after Kumagai and Oba) uses a static permittivity of 7.1 to 10.5 by axis.", "Each charge's spin was chosen at a k-point that splits degenerate levels, and in PBEsol unless another came close there, so a higher one may be the true one. Only its likeliest places were calculated, so a lower one may have been missed. Only the nearest neighbours are listed, so longer bonds may be left out.", "The remaining notes are on the crystal's structure and ground state.", "A crystal with this formula and space group has been made, but this one began from another, predicted structure, and needn't have the same arrangement of atoms.", "r²SCAN puts Cu's and Ag's filled d levels too high, so such a compound's gap is typically 0.8 to 1.5 eV too narrow, and can close."], "caution": "Some of these results are doubtful; see the notes after them.", "values": {"host_band_gap_eV": 3.82, "stable_charges": [0, -1, -2], "further_charges_may_be_stable": true, "transition_levels": [{"charges": "0/-1", "above_valence_band_eV": 0.51, "below_conduction_band_eV": 3.31}, {"charges": "-1/-2", "above_valence_band_eV": 1.67, "below_conduction_band_eV": 2.15}]}, "structure": {"cell": {"a": 5.825, "b": 4.278, "c": 11.272, "beta": 109.72}, "sites": [["Ag", "4e", 0.1685, 0.139, 0.4222], ["P", "4e", 0.3563, 0.6277, 0.6709], ["O", "4e", 0.1174, 0.4928, 0.6679], ["O", "4e", 0.4335, 0.6309, 0.2868], ["O", "4e", 0.3842, 0.7256, 0.0565]], "relaxed_in": "r²SCAN", "starting_structure": "a calculated one from the Alexandria database"}, "ground_state": {"method": "r²SCAN", "program": "our DFT code", "energy_above_hull_meV_per_atom": 14, "magnetic_order": "none"}, "notes_on_the_results": {"notes": ["VASP then ran HSE06 on four of the defect's structures and on the perfect cell, with the atoms held. Those are the states that were stable in r²SCAN or might become so, and the hybrid hasn't tested any other charge. The valence-band top is the perfect cell's highest level, moved by r²SCAN's step from its k-point to the true top, and the gap of 3.8 eV is HSE06's by our DFT code.", "As the Fermi level rises through the gap, the defect's charge goes from 0 to −1, then −2. (0/−1) lies 0.51 eV above the valence-band top and 3.31 eV below the conduction-band bottom. (−1/−2) lies 1.67 eV above the valence-band top and 2.15 eV below the conduction-band bottom. No positive state was found to be stable in the gap.", "Counting from the valence-band top, the study from r²SCAN's energies, in the same gap, has (0/−1) unsettled at 0.40 eV; (−1/−2) at 2.38 eV. That study's energy at a charge of −1 isn't plain r²SCAN's, whose self-interaction tends to spread a carrier. The trapped hole's energy is taken from its orbital, as calculated in the same structure without that carrier.", "At a charge of −2, it has 1 P at 1.51 Å and 1 Ag at 2.17 Å, and 2 Ag atoms have moved 0.7 to 0.8 Å off their sites. At a charge of −1, with one unpaired electron and 66% of the atoms' spin on one Ag and one O, it has 1 P at 1.55 Å and 1 Ag at 2.05 Å, and one P atom has moved 0.8 Å towards it. At a charge of 0, it has 1 P at 1.67 Å and 2 Ag at 2.00 to 2.10 Å.", "With self-interaction taken out, the study in r²SCAN traps a hole 2.38 eV from the valence-band top, at a charge of −1. Methods can differ by half an eV or more on such a carrier, even on one structure.", "No run was made at a positive charge, since the search stops where PBEsol shows no level of the defect's own for more holes, so such a state isn't ruled out.", "HSE06 often makes so wide a gap too narrow, by a few tenths of an eV or, in the widest, by over 2 eV, so levels may lie further from one edge or both than is given, and one just inside the true gap may be missed.", "The remaining notes are on the crystal's structure and ground state.", "The crystal's relaxation moved far from the starting structure.", "The crystal lies 14 meV per atom above another structure of this formula, a measured one (COD 2229539) in space group P2_1/c too but with its atoms arranged differently."]}, "run_times": {"this_property": ["Our DFT code, r²SCAN single point (20 atoms, 36 k-points): 13 s on 4 vCPUs (Intel Xeon).", "Our DFT code, r²SCAN single point (20 atoms, 150 k-points): 10 s on 16 vCPUs (Intel Xeon).", "Our DFT code, HSE06 single point (20 atoms, 40 k-points): 70 s on 16 vCPUs (Intel Xeon).", "Our DFT code, r²SCAN single point with band energies (20 atoms, 80 k-points, bands at 4 k-points): 25 s on 4 vCPUs (Intel Xeon).", "Our DFT code, r²SCAN DFPT Γ-point phonons, permittivity and Born charges with their ground state (20 atoms, 60 k-points, further k-points of its own for the field's response): 87 s on 16 vCPUs (Intel Xeon).", "pydefect, finite-size charge corrections, 16 runs: 1 to 3 s each on 4 vCPUs, summing to 35 s.", "Its runs, timed or not, include those on the perfect crystal, and the semilocal search for the defect's structures."]}}